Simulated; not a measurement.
{"formula": "SrCaAl", "space_group": "Pnma", "property": "orbital make-up of the electronic states", "method": {"name": "r²SCAN, with Löwdin's projections of the states", "program": "our DFT code", "known_error": "In our tests on 61 crystals, our DFT code and VASP agreed within 0.05 eV on a centre and 1 point on a share nine times in ten, but another choice of orbitals often changes a share by 10 to 60% of itself, and typically moves a centre by 0.1 eV, or by 0.3 for an early metal's d and 0.7 for a metal's p."}, "notes": ["Our DFT code projects the states on free atoms' orbitals, made orthogonal by Löwdin's method, and our own script averages over energy, so counts and shares are approximate.", "A shell's centre is the mean energy of the middle 80% of its filled states, over all its element's atoms, and its marks are the means around their 10% and 90% points. Its count includes its share of the bonds, so a formally empty shell has one too.", "Energies are from the Fermi level, and states are counted down to −17 eV. A shell may have gaps between its marks, so its centre is a mean and needn't be a level. Weight in a distant band can pull a mark far out, and the centre too.", "Densities of states are of both spins, and are converged to about 5%, except beside narrow peaks and in dips. Those at the Fermi level are averaged over about 0.1 eV, so beside a steep edge they take in its tail.", "The rest of the states lies in shells that aren't named, such as most elements' outer s, or in no orbital, as between the atoms. Most metals' empty p shells aren't projected on, so their neighbours' counts and shares take in part of that weight.", "The empty d shells of Sr and Ca are projected on for the shares, and not for the counts.", "The d shells of Sr and Ca are wide enough to take in part of the neighbours' states, so their weight at the Fermi level can be too high."], "caution": "The crystal's structure or ground state is in some doubt; see the notes after the results.", "values": {"filled_shells": {"Al 3p": {"electrons_per_atom": 3.4, "centre_eV": -0.83, "lower_mark_eV": -1.9, "upper_mark_eV": -0.2}}, "states_at_the_fermi_level_per_eV_per_atom": 0.73, "mean_states_per_eV_per_atom_in_ranges_from_the_fermi_level": {"−1.5 to 0 eV": 0.79, "−0.3 to 0 eV": 1.25, "0 to 0.3 eV": 0.66, "0 to 1.5 eV": 0.67}, "shares_at_the_fermi_level_percent": {"Al 3p": 52, "Sr 4d": 23, "Ca 3d": 19, "the rest": 6}, "states_at_the_fermi_level_per_eV_per_atom_of_its_element": {"Sr 4d": 0.51, "Ca 3d": 0.41, "Al 3p": 1.15}}, "structure": {"cell": {"a": 8.024, "b": 5.243, "c": 9.971}, "sites": [["Sr", "4c", 0.0281, 0.25, 0.186], ["Ca", "4c", 0.154, 0.25, 0.5655], ["Al", "4c", 0.2553, 0.25, 0.8829]], "relaxed_in": "r²SCAN", "starting_structure": "a calculated one from the Alexandria database"}, "ground_state": {"method": "r²SCAN", "program": "our DFT code", "energy_above_hull_meV_per_atom": 48, "magnetic_order": "antiferromagnetic"}, "notes_on_the_results": {"notes": ["Within 1.5 eV of the Fermi level the density of states, per eV and atom and averaged over about 0.1 eV, is highest (1.49) at −0.25 eV. It stays above half of that from −0.72 to −0.03 eV. Within 1.5 eV of the Fermi level it is lowest (0.22) at +0.60 eV.", "The remaining notes are on the crystal's structure and ground state.", "DFT often gives a metal weak moments that the real one lacks, so this one's may not be real."]}, "run_times": {"this_property": ["Our DFT code, r²SCAN single point with density of states, 2 runs (12 atoms, 140 k-points, 728-point k-mesh for the density of states, spin-polarised): 6.2 min each on 16 vCPUs (Intel Xeon).", "Of these, the runs added for the analysis of the shells (methods run: r²SCAN) used 99 vCPU-minutes.", "Of these, the runs added for the analysis of the Fermi level (methods run: r²SCAN) used 1.7 vCPU-hours.", "A calculation may also rest on runs that weren't added for it."]}}